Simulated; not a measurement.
{"formula": "LiGd2RuO6", "space_group": "P2_1/c", "property": "electric field gradients and quadrupole couplings", "method": {"name": "r²SCAN", "program": "dft", "known_error": "In our tests on 74 crystals, none a known magnet or with a U, 83 quadrupole couplings lay typically 10% from the measured ones, but small ones can be far off, and in four salts with nearly degenerate d orbitals Fe's Mössbauer splittings were mostly 1.6 to 3 times too large."}, "notes": ["The gradients are for atoms at rest. Vzz is the tensor's principal value of largest size. A coupling is the size of eQVzz/h, for the isotope's tabulated quadrupole moment Q (Stone, IAEA, INDC(NDS)-0833, 2021). A site's number counts its element's sites in the structure's order.", "Spin–orbit coupling is left out, which can move the gradients at and beside Gd. In our tests it moved some heavy elements' by next to nothing, and Bi's in Bi₂Se₃ by over half.", "The gradient at Gd is less sure than the known error says: in our tests on three metals, Gd's was 0.4 to 1.6 times the measured one.", "The gradients are those of the magnetic state, whose order, uneven filling of the orbitals or slight distortion can give a site a gradient or an asymmetry that the structure's symmetry forbids. Where it makes a site's atoms differ, the largest is given. An NQR line leaves out the hyperfine field of that order, which would split it.", "The remaining notes are on the crystal's structure and ground state.", "r²SCAN can choose the wrong magnetic order, or give one to a crystal that really has none."], "caution": "The crystal's structure or ground state is in some doubt; see the notes after the results.", "values": {"sites": {"Li": {"Vzz_1e21_V_per_m2": -0.096, "asymmetry": 0.51, "Vzz_axis": "at 27° to its shortest bond (to O)", "isotope": "7Li", "quadrupole_coupling_size_MHz": 0.093, "highest_NQR_line_MHz": 0.048}, "Gd": {"Vzz_1e21_V_per_m2": -13.8, "asymmetry": 0.4, "isotope": "155Gd", "quadrupole_coupling_size_MHz": 424, "highest_NQR_line_MHz": 217}, "Ru": {"Vzz_1e21_V_per_m2": 1.86, "asymmetry": 0.44, "isotope": "101Ru", "quadrupole_coupling_size_MHz": 20.7, "highest_NQR_line_MHz": 6.0}, "O1": {"Vzz_1e21_V_per_m2": 5.04, "asymmetry": 0.57, "isotope": "17O", "quadrupole_coupling_size_MHz": 3.12, "highest_NQR_line_MHz": 0.887}, "O2": {"Vzz_1e21_V_per_m2": 5.98, "asymmetry": 0.6, "isotope": "17O", "quadrupole_coupling_size_MHz": 3.7, "highest_NQR_line_MHz": 1.05}, "O3": {"Vzz_1e21_V_per_m2": 5.45, "asymmetry": 0.24, "isotope": "17O", "quadrupole_coupling_size_MHz": 3.37, "highest_NQR_line_MHz": 1.0}}}, "structure": {"cell": {"a": 5.321, "b": 5.72, "c": 9.21, "beta": 124.69}, "sites": [["Li", "2a", 0, 0, 0], ["Gd", "4e", 0.2296, 0.0769, 0.7488], ["Ru", "2d", 0.5, 0, 0.5], ["O", "4e", 0.1478, 0.1812, 0.4488], ["O", "4e", 0.2668, 0.7083, 0.442], ["O", "4e", 0.3646, 0.0365, 0.2555]], "relaxed_in": "r²SCAN", "starting_structure": "a calculated one from the Materials Project"}, "ground_state": {"method": "r²SCAN", "program": "dft", "energy_above_hull_meV_per_atom": 0, "magnetic_order": "antiferromagnetic"}, "notes_on_the_results": {"notes": ["The remaining notes are on the crystal's structure and ground state.", "Without a U, the gap in r²SCAN of a compound with moments on an open d shell can be several times too narrow.", "The ground state leaves out spin–orbit coupling, which is strong on Ru, and can change or remove the moments, and with them the order and any gap."]}, "run_times": {"this_property": ["r²SCAN single point with electric field gradients (40 atoms, 96 k-points, spin-polarised): 86 s on 16 vCPUs (Intel Xeon)."]}}